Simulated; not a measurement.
{"title": "H₂(g) + Cl* → H* + HCl(g), at a surface Al atom on otherwise H-covered AlN(0001)", "sort": "exchange with a surface group", "process": "epitaxy on AlN from the vapour, or its doping, pretreatment or contamination", "equation": "H₂(g) + Cl* → H* + HCl(g)", "surface": "H-covered AlN(0001): the face that ends in Al. Three top atoms in four bear H, except at the reacting site. The site is two neighbouring top atoms (Al and Al), of which the first bears Cl and the second H. The step takes place at the first of those two atoms. In the equation, * marks a group on the surface.", "molecules": ["hydrogen"], "series": [{"series": "exchange with a surface group, as the crystal changes (reaction: H₂(g) + Cl* → H* + HCl(g); face: (0001); cover of the other sites: H; other atom's group: H)", "what_changes": "the crystal", "here": "AlN, at a surface Al atom, with one top atom in four uncovered"}, {"series": "exchange with a surface group, as the reaction changes (crystal: AlN; face: (0001); cover of the other sites: H; other atom's group: H; at a surface Al atom, with one top atom in four uncovered)", "what_changes": "the reaction", "here": "H₂(g) + Cl* → H* + HCl(g)"}], "method": {"slab": "The slab has 8 atomic layers, and was built at the bulk's r²SCAN+rVV10 lattice constants. Its lowest two layers are held, as is the underside's ending of H on three dangling bonds in four and BF₃ on the fourth. The top's reconstruction and cover were chosen, and weren't tested against others. For this record DFT relaxed all but the 45 held atoms of the slab's 126 (Al₄₈B₃N₄₈H₁₇ClF₉), in a periodic cell of 10.75 by 10.75 Å at 120° (1.00 nm²) that is 25 Å high.", "dft": "Plane-wave PAW DFT in our DFT code, with a cutoff of 570 eV (around which the plane waves fade out), a 2×2 mesh of k-points shifted from Γ by 0.5 and 0.5 of a step, Gaussian smearing of 0.02 eV and a dipole correction. Each gas is one molecule in a box, at the same cutoff. Structures were converged on r²SCAN+rVV10's own forces, to 0.03 eV/Å unless a doubt says otherwise, by our optimiser, in which a learned potential only chooses the next point. Each energy is then a single point with a search for lower electronic states, magnetic ones included. The values in HSE06-D3(BJ), rev-vdW-DF2, RPBE and ωB97M-V are such single points on r²SCAN+rVV10's structures, and not those methods' own minima or saddles. RPBE has no dispersion term, so can put a state that dispersion binds, as it does a large adsorbed molecule, far too high.", "search": "Paths were searched with the potential PET-MAD (PET-MAD-S 1.6, learned from r²SCAN without spin), with D3(BJ) added. From 1 choice of reacting atoms it relaxed 240 poses with the bonds half made, tried to climb from 4 of them to saddles, and drove the bonds from 78 other starts, and found 0 paths. A path, or another reaction altogether, may exist.", "zero_point_terms": "They are harmonic, from the vibrations of 7 atoms at and around the reacting bonds, with all the others held. Each is for r²SCAN+rVV10's own states, and needn't suit a method whose value is between others."}, "known_errors": ["This sort of step hasn't been checked against measurements. Where 17 of our saddles' energies from the gas were set against experiments, mostly for small molecules on silicon and metals, r²SCAN+rVV10 was off by 0.38 eV on average (70% of their mean size), and too low in 16. On the same structures the error was 0.30 eV (55%) in rev-vdW-DF2, 0.28 eV (51%) in RPBE.", "In 94 random steps of this kind, a second search with two to four times the tries found a path more than 0.1 eV lower, or one with no barrier, in 6, where barriers averaged 1.0 eV. Six slower ones hadn't ended, and neither search can find a mechanism that wasn't among its routes.", "On our structures, mostly of non-metals, VASP's single points repeated 133 of r²SCAN+rVV10's barriers to 0.008 eV on average (1% of their mean size), and 159 reaction energies to 0.012 eV (1%). A finer k-mesh moved such values by under 0.01 eV on average (under 1%), and by 0.17 eV at most.", "Energies are electronic ones, extrapolated to no smearing, with no zero-point, thermal or entropy terms and no spin–orbit coupling. They hold for this slab and coverage, and the slab's size wasn't varied for this case."], "reacting_bonds": {"where_the_product's_search_began": "the molecule's H atom bonds to the surface group's Cl atom, and the rest of the molecule stays on the surface", "bonds_to_form": ["H128–Cl126"], "bonds_to_break": ["H127–H128"], "pairs_that_the_search_drew_together": ["H127–Al6"], "bonds_free_to_break_or_stay": ["Al6–Cl126"]}, "outcome": "No path for this step was found, so the barrier is unknown. One search ended thus: “The search with the potential found no path.” The product is the lowest that a separate search with the potential found, relaxed by DFT.", "values": [{"quantity": "barrier", "definition": "No path was found.", "eV": null}, {"quantity": "reaction energy", "definition": "The energy of the products apart less that of the reactants apart. It's negative where the step releases energy.", "eV": {"r²SCAN+rVV10": 1.64, "HSE06-D3(BJ)": 1.6, "rev-vdW-DF2": 1.54, "RPBE": 1.28, "ωB97M-V": 1.6}, "agreement": "The slab's 4 methods with dispersion agree on the sign, and span 0.10 eV, or 6% of r²SCAN+rVV10's value. RPBE, without dispersion, has the same sign as r²SCAN+rVV10.", "zero_point_term_to_add_eV": {"r²SCAN+rVV10": 0.06}}], "states": {"about": "All of these are r²SCAN+rVV10's, unless a key names another method. An atom's number is its place in the cell, and a bonded neighbour is any atom within about 1.3 times the sum of the covalent radii, which at a saddle can be a mere contact. Stiff vibrations are the harmonic ones above 1300 cm⁻¹, of the atoms around the reacting bonds alone. A slab's gap and edges are those of the whole thin slab at its k-points, surface states and underside included, so they aren't the material's own. Those points omit Γ, so they can overstate even the slab's gap, and serve only to compare states. Where a molecule has no bound empty level, its LUMO is a state of its box. The dipole is the whole cell's, and is positive where its positive end is on top.", "in_order": [{"state": "the surface before the step", "is": "a minimum", "lengths_Å": {"Al6–Cl126": 2.11}, "bonded_neighbours_Å": {"Al6": "N17 1.89, N16 1.91, N20 1.91, Cl126 2.11", "Cl126": "Al6 2.11"}, "bader_charges_e": {"Al6": 2.49, "Cl126": -0.83}, "gap_eV": {"r²SCAN+rVV10": 3.92, "HSE06-D3(BJ)": 4.7}, "band_edges_from_the_vacuum_eV": {"r²SCAN+rVV10": {"highest_filled": -8.13, "lowest_empty": -4.21}, "HSE06-D3(BJ)": {"highest_filled": -8.64, "lowest_empty": -3.94}}, "dipole_e_Å": -0.41}, {"state": "the arriving gas", "is": "a molecule of H₂", "lengths_Å": {"H127–H128": 0.74}, "stiff_vibrations_per_cm": [4431], "bonded_neighbours_Å": {"H127": "H128 0.74", "H128": "H127 0.74"}, "bader_charges_e": {"H127": 0.0, "H128": 0.0}, "homo_lumo_gap_eV": {"r²SCAN+rVV10": 10.91, "HSE06-D3(BJ)": 11.49}}, {"state": "the surface after the step", "is": "a minimum", "lengths_Å": {"H127–Al6": 1.58}, "stiff_vibrations_per_cm": [1947], "bonded_neighbours_Å": {"Al6": "H127 1.58, N17 1.91, N16 1.93, N20 1.93", "H127": "Al6 1.58"}, "bader_charges_e": {"Al6": 2.44, "H127": -0.74}, "gap_eV": {"r²SCAN+rVV10": 4.08, "HSE06-D3(BJ)": 4.86}, "band_edges_from_the_vacuum_eV": {"r²SCAN+rVV10": {"highest_filled": -8.15, "lowest_empty": -4.07}, "HSE06-D3(BJ)": {"highest_filled": -8.65, "lowest_empty": -3.79}}, "dipole_e_Å": -0.35}, {"state": "the leaving gas", "is": "a molecule of HCl", "lengths_Å": {"H128–Cl126": 1.28}, "stiff_vibrations_per_cm": [2970], "bonded_neighbours_Å": {"Cl126": "H128 1.28", "H128": "Cl126 1.28"}, "bader_charges_e": {"Cl126": -0.29, "H128": 0.29}, "homo_lumo_gap_eV": {"r²SCAN+rVV10": 7.77, "HSE06-D3(BJ)": 8.29}}]}, "structures": {"about": "Positions in Å of the reacting groups and the atoms that hold them, with the vacuum along +z. The slab is periodic in its plane, so two bonded atoms may be printed a cell apart. The minima and saddles are r²SCAN+rVV10's.", "the surface before the step": "Al6 3.57 3.10 16.12; N16 4.49 1.56 15.47; N17 1.79 3.10 15.48; N20 4.49 4.64 15.47; Cl126 3.59 3.11 18.23", "the surface after the step": "Al6 3.56 3.10 16.17; N16 4.49 1.56 15.47; N17 1.79 3.10 15.46; N20 4.49 4.65 15.47; H127 3.58 3.10 17.75"}, "run_times": ["relaxations with the learned potential PET-MAD and D3(BJ) (126 atoms): 39 s on 8 vCPUs (AMD EPYC).", "search for the step's paths with the learned potential PET-MAD and D3(BJ), 2 runs (128 atoms): 4,237 to 10,781 s each on 16 vCPUs (AMD EPYC).", "search for the lowest product with the learned potential PET-MAD and D3(BJ) (128 atoms): 137 s on 16 vCPUs (Intel Xeon).", "r²SCAN+rVV10 relaxation in our DFT code, with the learned potential PET-MAD choosing the steps, 2 runs (126 atoms): 123 to 194 s each on 16 vCPUs (AMD EPYC 9755, Intel Xeon).", "r²SCAN+rVV10 single point in our DFT code, with a search for lower electronic states, 2 runs (126 atoms): 87 to 184 s each on 16 vCPUs (AMD EPYC, Intel Xeon).", "r²SCAN+rVV10 relaxation of a molecule in our DFT code, with the learned potential PET-MAD choosing the steps, 2 runs (2 atoms): 30 to 33 s each on 8 vCPUs (AMD EPYC, Intel Xeon).", "r²SCAN+rVV10 single point of a molecule in our DFT code, with a search for lower electronic states, 2 runs (2 atoms): 32 to 41 s each on 8 vCPUs (AMD EPYC, Intel Xeon).", "rev-vdW-DF2 single point of a molecule in our DFT code, with a search for lower electronic states, 2 runs (2 atoms): 13 to 22 s each on 8 vCPUs (AMD EPYC, Intel Xeon).", "RPBE single point of a molecule in our DFT code, with a search for lower electronic states, 2 runs (2 atoms): 9 to 13 s each on 8 vCPUs (AMD EPYC, Intel Xeon).", "HSE06-D3(BJ) single point of a molecule in our DFT code, with a search for lower electronic states, 2 runs (2 atoms): 13 to 22 s each on 8 vCPUs (AMD EPYC).", "ωB97M-V single point of a molecule in our DFT code, with a search for lower electronic states, 2 runs (2 atoms): 49 to 52 s each on 8 vCPUs (AMD EPYC).", "rev-vdW-DF2 single point in our DFT code, with a search for lower electronic states, 2 runs (126 atoms): 63 to 175 s each on 16 vCPUs (AMD EPYC, Intel Xeon).", "RPBE single point in our DFT code, with a search for lower electronic states, 2 runs (126 atoms): 52 to 144 s each on 16 vCPUs (AMD EPYC, Intel Xeon).", "HSE06-D3(BJ) single point in our DFT code, with a search for lower electronic states, 2 runs (126 atoms): 397 to 1,002 s each on 16 vCPUs (AMD EPYC, Intel Xeon).", "ωB97M-V single point in our DFT code, with a search for lower electronic states, 2 runs (126 atoms): 1,208 to 2,021 s each on 16 vCPUs (AMD EPYC, Intel Xeon).", "r²SCAN+rVV10 force constants by finite differences in our DFT code, 2 runs (126 atoms): 324 to 647 s each on 16 vCPUs (Intel Xeon).", "r²SCAN+rVV10 force constants by finite differences in our DFT code, 2 runs (2 atoms): 23 to 34 s each on 8 vCPUs (AMD EPYC)."]}